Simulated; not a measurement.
{"formula": "CaMo2O4", "space_group": "Cm", "property": "refractive index and optical absorption", "method": {"name": "r²SCAN+U by independent particles, moved to HSE06's gap, without excitons, local fields, phonons or spin–orbit coupling", "program": "dft", "known_error": "We have no test on magnets, and in our tests on 54 other crystals with direct gaps over 1.2 eV, it missed the refractive index measured below the gap by 3% on average."}, "notes": ["In a magnet one shift for all transitions is crude, and those within an ion's own shell, which colour many such crystals, are missing.", "The onsets share the error of HSE06's gap. In our one test on a magnet of a 4d or 5d metal HSE06's gap was about 2 eV wider than the measured one, and in 44 magnetic insulators of 3d metals it missed by 0.7 eV on average.", "Coordinates of k are in the reciprocal axes of the conventional cell.", "The remaining notes are on the crystal's structure and ground state.", "The gap in r²SCAN+U may be too narrow, but a U on Mo or W can also open a gap in a crystal that is really a metal.", "r²SCAN+U can choose the wrong magnetic order, or give one to a crystal that really has none."], "caution": "Some of these results are doubtful; see the notes after them.", "structure": {"cell": {"a": 10.279, "b": 6.801, "c": 15.698, "beta": 77.04}, "sites": [["Ca", "2a", 0, 0, 0], ["Ca", "2a", 0.0331, 0, 0.6237], ["Ca", "2a", 0.0341, 0, 0.3769], ["Ca", "2a", 0.3461, 0, 0.7173], ["Ca", "2a", 0.6826, 0, 0.0438], ["Ca", "2a", 0.6966, 0, 0.2903], ["Mo", "2a", 0.1993, 0, 0.1689], ["Mo", "2a", 0.3673, 0, 0.3341], ["Mo", "2a", 0.2981, 0, 0.9822], ["Mo", "2a", 0.5326, 0, 0.5002], ["Mo", "2a", 0.6945, 0, 0.6657], ["Mo", "2a", 0.8466, 0, 0.8365], ["Mo", "4b", 0.093, 0.2555, 0.8354], ["Mo", "4b", 0.2846, 0.25, 0.5], ["Mo", "4b", 0.4463, 0.2534, 0.1686], ["O", "2a", -0.003, 0, 0.2399], ["O", "2a", 0.1812, 0, 0.888], ["O", "2a", 0.2042, 0, 0.4454], ["O", "2a", 0.4016, 0, 0.0911], ["O", "2a", 0.3291, 0, 0.574], ["O", "2a", 0.5285, 0, 0.2193], ["O", "2a", 0.5279, 0, 0.7724], ["O", "2a", 0.7369, 0, 0.4278], ["O", "2a", 0.6464, 0, 0.9058], ["O", "2a", 0.8643, 0, 0.555], ["O", "2a", 0.8489, 0, 0.1258], ["O", "2a", 1.0505, 0, 0.7633], ["O", "4b", 0.1386, 0.187, 0.0754], ["O", "4b", 0.1005, 0.3081, 0.5894], ["O", "4b", 0.2811, 0.3088, 0.7471], ["O", "4b", 0.2663, 0.1894, 0.2601], ["O", "4b", 0.4686, 0.19, 0.4072], ["O", "4b", 0.3985, 0.2701, 0.9252]], "relaxed_in": "r²SCAN+U (U = 2.7 eV on Mo)", "starting_structure": "a calculated one from the Materials Project"}, "values": {"refractive_index_at_long_wavelengths": 2.23, "electronic_permittivity": 4.99, "refractive_index_at_589_nm": 2.33, "refractive_index_at_589_nm_by_polarisation": {"at 22° from c": 2.31, "along b": 2.32, "at 35° from a": 2.35}, "birefringence_at_long_wavelengths": 0.02, "birefringence_at_589_nm": 0.036, "abbe_number": null, "onset_of_direct_absorption_at_1_per_μm_eV": 2.62, "onset_above_band_gap_eV": 0.32, "onset_of_direct_absorption_at_10_per_μm_eV": 3.75, "direct_absorption_at_589_nm_per_μm": 0, "efficiency_of_an_ideal_solar_cell_0.5_μm_thick_by_direct_absorption_percent": 5.5}, "ground_state": {"method": "r²SCAN+U", "program": "dft", "energy_above_hull_meV_per_atom": 66, "magnetic_order": "ferrimagnetic"}, "notes_on_the_results": {"notes": ["Every transition is moved down by 0.19 eV, which makes the least direct gap 2.53 eV, as in HSE06. The band gap in HSE06 is 2.30 eV, and without a phonon or the flip of a spin nothing is absorbed between the two.", "The transition across r²SCAN+U's least direct gap, at a point near k = (1, 0.17, 0), is weak: its Kane energy 2|p|²/m is 0.07 eV, as a mean over polarisations. The first transition at that point whose mean Kane energy is 1 eV or more lies 1.59 eV higher.", "Some polarisation reaches 1 per μm at 2.58 eV, but from 2.67 to 2.88 eV none does, and only at 3.10 eV do they all. The first polarisation lies at 45° from a and the last at 32° from c, 89° apart. In between, the strongest absorption falls back to 0.11 per μm, at 2.72 eV.", "Up to 10 eV, the mean ε₂, smoothed by 0.1 eV, has a peak of 7.4 at 7.4 eV.", "The mean index rises by 0.0999 from 656 to 486 nm, for an Abbe number of 13.3, which doesn't count, since the crystal absorbs at or near those wavelengths.", "Sunlight (AM1.5G) offers 9.0 mA/cm² above the band gap of 2.30 eV, of which a film 500 nm thick on a mirror, with no reflection at its front, absorbs 3.1 by direct transitions. With only the radiative loss of a perfect absorber with that gap, a film's efficiency would be 5.5%.", "A weaker band lies below the main absorption, and the onset at 1 per μm may be either's.", "HSE06 can hold up moments and open a false gap in a compound of a 4d or 5d metal that is really a metal, as many ruthenates and molybdates are.", "The remaining notes are on the crystal's structure and ground state.", "The crystal's relaxation moved far from the starting structure.", "The crystal lies 66 meV per atom above another structure of this formula, one from the Materials Project in space group Pnma.", "A U works against bonds between atoms of Mo or W, and favours moments in their place. In this crystal, atoms of Mo or W have moments, and their polyhedra share edges or faces. Not all such neighbours really bond. But if these do, their moments, their couplings and the gap may be false, and a form with shorter bonds may be more stable. An oxide may also seem much more stable than it is: of 36 with such moments, the U lowered the energy above the hull in 28, and by over 100 meV per atom in 11."]}, "run_times": {"this_property": ["HSE06 single point with band energies (42 atoms, 15 k-points, bands at 7 k-points, spin-polarised): 3.0 min on 32 vCPUs (Intel Xeon).", "PBEsol+U single point (42 atoms, 9 k-points, spin-polarised): 47 s on 4 vCPUs (Intel Xeon).", "HSE06 single point (42 atoms, 15 k-points, spin-polarised): 79 s on 16 vCPUs (AMD EPYC).", "r²SCAN+U single point with independent-particle optics (42 atoms, 72 k-points, 397 bands, k·p interpolation between the k-points, spin-polarised): 7.0 min on 16 vCPUs (Intel Xeon).", "r²SCAN+U single point with independent-particle optics (42 atoms, 72 k-points, 1 k-point for the optics, 154 empty bands, spin-polarised): 4.7 min on 16 vCPUs (AMD EPYC).", "Together these used 5.1 vCPU-hours."]}}